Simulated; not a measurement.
{"formula": "Cs2Ag2PuSe4", "space_group": "C2/m", "property": "magnetic ground state among collinear orders", "method": {"name": "r²SCAN+rVV10", "program": "dft", "known_error": "On compounds of Ce, Yb and the actinides in our tests, it told rightly whether a magnet has a net moment or is an antiferromagnet in 29 of 41, and gave moments to 30 of 43 that have no magnetic order."}, "notes": ["The moments are spins alone, and a site's is that within a sphere whose radius is about 0.4 of its atom's shortest bond.", "A label such as Se1 counts that element's sites, in the structure's order.", "The values with spin–orbit coupling rest on a further run, with no atom moved and the spins started along c. All the others leave it out. A small change in an actinide's spin doesn't show that the coupling matters little.", "A partly filled 5f shell has several states in r²SCAN, and a calculation can end in one that is up to 0.1 eV per atom above the lowest, with another gap and another ranking of the magnetic orders.", "The moments on plutonium are the spins alone, without the orbital moment, which opposes the spin and is usually as large or larger. The real moments on plutonium, and their order, may be quite different, or they may vanish. With five 5f electrons plutonium's real moment is about 1 μB at most, and with six it is zero, so a larger spin here doesn't mean a larger real moment.", "r²SCAN puts the filled 5f levels of plutonium too high and the empty ones too low, so the real gap may be much wider than r²SCAN's."], "caution": "Some of these results are doubtful; see the notes after them.", "values": {"magnetic_order": "antiferromagnetic", "kind_of_order_is_decided_in_this_method": false, "net_moment_μB_per_formula_unit": 0.0, "site_moments_μB": {"Ag": [0.04, -0.04], "Pu": [4.33, -4.33], "Se1": [0.1, -0.1], "Se2": [0.09, -0.09]}, "with_spin_orbit": {"sizes_of_spin_moments_μB": {"Pu": 4.1}}, "without_it_on_the_same_k_points": {"sizes_of_spin_moments_μB": {"Pu": 4.33}}, "list_of_orders": [{"order": "the ground state's order (spins opposed in none of the Pu–Pu pairs at 4.29 Å, none at 8.07 Å and all at 8.39 Å)", "energy_meV_per_magnetic_atom": -0.8}, {"order": "parallel spins", "energy_meV_per_magnetic_atom": 0}, {"order": "spins opposed in none of the Pu–Pu pairs at 4.29 Å, all at 8.07 Å and all at 8.39 Å", "energy_meV_per_magnetic_atom": 1.4}, {"order": "spins opposed in none of the Pu–Pu pairs at 4.29 Å, all at 8.07 Å and none at 8.39 Å", "energy_meV_per_magnetic_atom": 1.8}, {"order": "spins opposed in all of the Pu–Pu pairs at 4.29 Å, half at 8.07 Å and half at 8.39 Å", "energy_meV_per_magnetic_atom": 3.0}]}, "structure": {"cell": {"a": 15.569, "b": 4.289, "c": 8.388, "beta": 108.64}, "sites": [["Cs", "4i", 0.1353, 0, 0.5682], ["Ag", "4i", 0.3185, 0, 0.0198], ["Pu", "2a", 0, 0, 0], ["Se", "4i", 0.1889, 0, 0.1784], ["Se", "4i", 0.4875, 0, 0.2219]], "relaxed_in": "r²SCAN+rVV10", "starting_structure": "a calculated one from the Alexandria database"}, "ground_state": {"method": "r²SCAN+rVV10", "program": "dft", "energy_above_hull_meV_per_atom": 0}, "notes_on_the_results": {"notes": ["By their coarse meshes of k-points, the list's energies can be several meV off.", "The magnetic order is undecided, since the lowest states are too close to rank with confidence. One of them has a net moment of 4.0 μB per formula unit, and the values are for another. Spins are parallel out to 8.07 Å, and opposed in all of the Pu–Pu pairs at 8.39 Å and in none at 8.58 Å. The spins form alternating (001) layers, 7.9 Å apart.", "This is the lowest state found from seven collinear starts. The list's distances and energies, per Pu, are from rougher runs with fewer k-points, on the structure relaxed from parallel spins. With the full k-points, and relaxed only where that promised a gain, this state lies 0.7 meV per Pu below parallel spins. Relaxing this order promised next to no gain, so its structure is the one to which the parallel start relaxed. In the rougher runs, an opposed order at +3.0 meV per Pu has a gap in r²SCAN+rVV10 that is 0.19 eV wider than parallel spins'. The list leaves out further states, from +3.3 up.", "The ground state's band edges weren't searched for again with spin–orbit coupling, so its gap with that may be too wide."]}}